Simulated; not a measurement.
{"formula": "V3Si", "space_group": "Pm-3n", "property": "relaxed structure and ground state", "method": {"name": "revPBE", "program": "dft", "in_general": "The crystal is relaxed with density functional theory in a plane-wave PAW code, using revPBE, a GGA functional, with spin. DFT starts from a learned potential's guess (PET-MAD or PET-OMat) where that lies near the starting structure, and from the starting structure too where the guess goes far. A few collinear magnetic orders are tried wherever a moment survives, and the relaxation keeps the starting symmetry unless such an order lowers it. All this is at 0 K, for perfectly ordered crystals, without zero-point energy, spin–orbit coupling, a Hubbard U or long-range dispersion forces."}, "values": {"volume_Å3_per_atom": 13.18, "density_g_per_cm3": 5.7, "formation_energy_eV_per_atom": -0.454, "band_gap_eV": 0.0, "magnetic_order": "none"}, "structure": {"cell": {"a": 4.725}, "sites": [["V", "6c", 0.25, 0, 0.5], ["Si", "2a", 0, 0, 0]], "relaxed_in": "revPBE", "starting_structure": "a measured one from the Crystallography Open Database", "before_relaxation": {"space_group": "Pm-3n", "cell": {"a": 4.732}, "sites": [["V", "6c", 0.25, 0, 0.5], ["Si", "2a", 0, 0, 0]]}}, "measured": ["Measured at an unlisted temperature: a = 4.732 Å (Kitchingman et al., Journal of Applied Crystallography 12, 473, 1979; COD 2300555). The relaxed volume is 0.4% smaller."], "notes_on_the_results": {"notes": ["Relaxed V₃Si: space group Pm-3n, 8 atoms in the primitive cell, 13.18 Å³ per atom, 5.70 g/cm³", "Neighbours: V has 10 V (2 at 2.36 and 8 at 2.89 Å) and 4 Si at 2.64 Å. Si has 12 V at 2.64 Å [icosahedron].", "Formation energy: −0.454 eV per atom, from bcc V (space group Im-3m) and Si (space group Fd-3m).", "Magnetism: no moments. No lower state came from starting with parallel or opposed spins.", "Band gap (revPBE): none, so it is a metal. The density of states at the Fermi level, averaged over about 0.1 eV, is 1.92 per eV per atom."]}, "run_times": {"this_calculation": ["revPBE single point, 11 runs: from 2 s (8 atoms, 500 k-points, light settings) to 1.8 min (16 atoms, 250 k-points, spin-polarised, light settings) on 4 vCPUs, summing to 4.4 min.", "revPBE single point (16 atoms, 6×6×6 k-mesh, spin-polarised, light settings): 23 s on 16 vCPUs (Intel Xeon).", "revPBE relaxation (8 atoms, 500 k-points, 4 steps): 13 s on 4 vCPUs (Intel Xeon).", "revPBE single point with band energies, 2 runs (8 atoms, 500 k-points, bands at 85 k-points): 5 to 12 s each on 4 vCPUs.", "Together these used 26 vCPU-minutes."]}}